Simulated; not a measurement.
{"material": "TiIr₃ on Si(001)", "family": "metallic compounds on silicon and germanium", "design": {"semiconductor": "Si", "face": "(001)", "contact": "TiIr3"}, "name": "TiIr₃ on Si(001)", "semiconductor": "Si", "semiconductor_face": "(001)", "contact": "TiIr3", "contact_structure": "relaxed from COD 1523588", "contact_space_group": "Pm-3m", "spin": "none, so any magnetic order is left out", "terminating_element": null, "segregated_element": null, "method": "Periodic cells of alternating semiconductor and contact, each with two interfaces and its own orientation of the contact, which takes the strain. The learned potential PET-MAD chose each cell's endings and arrangement. Our DFT code then relaxed all but the semiconductor's middle in r²SCAN (PAW, 480 eV). A barrier joins r²SCAN's Fermi level to the bulk's HSE06 band edges through the electrostatic potential in that middle, with spin–orbit coupling in the valence edge. It and the interface energy are means of the cell's two interfaces. The interface energy is against the bulk semiconductor and the strained contact, whose strain energy is the learned potential's, at the chemical potentials given, and against the pure element for any added atoms. A relaxation has settled once its forces are under 0.12 eV/Å and the next step promises under 0.03 eV, or once they are under 0.35 eV/Å and two steps have gained under 0.03 eV.", "check_against_measurements": {"summary": "This method failed its comparison with measurements on such contacts. Against published barriers of 12 compound contacts on Si and Ge, half of them sputtered nitrides and most with one reading, it was 0.30 eV off (root mean square). The difference between two contacts was 0.36 eV off, which is worse than the 0.26 eV of predicting none, and had the right sign in only 7 of 18 pairs that differ by 0.2 eV or more. Three of the nitrides, including the worst miss, had an amorphous layer at the interface, which the calculation lacks, but it fails without them too. SiGe and interface energies are unchecked. So these values are this method's, and aren't known to be a real contact's.", "properties": {}}, "notes": ["every interface is clean and at 0 K; the search lets the outer 3 to 4 Å of each crystal mix, which for a reactive metal can take up most or all of the contact, as that may be only 11 Å thick", "the search is short and can miss the lowest arrangement, and the barriers have no image lowering or band bending", "the k-mesh is shifted to leave out the zone's centre, so states at a band's very edge aren't sampled; a negative barrier means that the Fermi level lies in the band, and its size is rough", "VASP supplied the band edges' small steps from the k-mesh to the true extrema, and the spin–orbit shift"], "caution": "Some of these results are doubtful; see the notes after them.", "electron_barrier_eV": 0.45, "hole_barrier_eV": 0.67, "hse06_band_gap_eV": 1.12, "interface_energy_J_per_m2": -0.2, "values_are": "means over the cells", "cells_without_a_result": 0, "barrier_standard_error_eV": 0.16, "barrier_standard_error_is": "from the difference between a cell's two interfaces", "chemical_potentials_against_the_elements_eV": {"Si": 0.0, "Ti": -1.57, "Ir": -0.52}, "cells": [{"contact_face": "(100)", "contact_strains_percent": [-0.1, -0.1], "area_angstrom2": 59.2, "formula": "Ir41Si72Ti13", "electron_barrier_eV": 0.36, "hole_barrier_eV": 0.76, "interface_energy_J_per_m2": -0.03, "rough_electron_barriers_at_the_semiconductors_upper_and_lower_faces_from_the_field_in_its_middle_eV": [0.04, 0.68], "depth_of_the_deepest_atom_whose_bonding_differs_from_the_bulks_angstrom": 4.1, "k_mesh": [4, 4, 1], "largest_force_eV_per_angstrom": 0.072, "relaxation_settled": true, "thickest_mixed_layer_angstrom": 2.3, "contact_atoms": 54, "contact_atoms_over_3.6_angstrom_from_the_semiconductors": 25, "structure_from_the_learned_potential": {"lattice_angstrom": [[7.693, 0.0, 0.0], [0.0, 7.693, 0.0], [3.519, -0.167, 36.525]], "species": ["Ir", "Ir", "Ir", "Ir", "Ir", "Ir", "Ir", "Ir", "Si", "Si", "Si", "Si", "Si", "Si", "Si", "Ir", "Ir", "Ir", "Ir", "Ir", "Si", "Si", "Si", "Si", "Si", "Si", "Si", "Si", "Si", "Si", "Si", "Si", "Si", "Si", "Si", "Si", "Si", "Si", "Si", "Si", "Si", "Si", "Si", "Si", "Si", "Si", "Si", "Si", "Si", "Si", "Si", "Si", "Si", "Si", "Si", "Si", "Si", "Si", "Si", "Si", "Si", "Si", "Si", "Si", "Si", "Si", "Si", "Si", "Si", "Si", "Si", "Si", "Si", "Si", "Si", "Si", "Si", "Si", "Si", "Si", "Si", "Ti", "Si", "Si", "Si", "Si", "Ir", "Ir", "Ir", "Ir", "Ti", "Ti", "Ti", "Ti", "Ir", "Ir", "Ir", "Ir", "Ir", "Ir", "Ir", "Ir", "Ti", "Ti", "Ti", "Ti", "Ir", "Ir", "Ir", "Ir", "Ir", "Ir", "Ir", "Ir", "Ir", "Ir", "Ir", "Ir", "Ti", "Ti", "Ti", "Ti", "Ir", "Ir", "Ir", "Ir"], "cartesian_positions_angstrom": [[4.163, 0.16, -14.908], [0.302, 3.985, -14.851], [6.107, 2.064, -14.851], [2.277, 5.924, -14.866], [6.066, 5.936, -14.867], [0.328, 0.157, -14.814], [4.164, 4.036, -14.828], [2.252, 2.083, -14.553], [0.303, 5.878, -13.349], [4.247, 2.101, -13.308], [0.27, 2.046, -13.248], [2.219, 4.119, -13.23], [2.328, 7.66, -13.177], [5.961, 0.077, -13.168], [5.843, 4.196, -13.145], [4.27, 6.117, -12.772], [0.271, 0.07, -11.883], [0.081, 3.927, -11.874], [5.416, 2.469, -11.328], [2.194, 5.462, -11.163], [4.288, 4.434, -10.989], [3.972, 6.838, -10.463], [0.046, 1.984, -10.355], [7.654, 5.928, -10.272], [3.825, 1.43, -9.978], [5.702, 5.759, -8.991], [1.864, 1.956, -8.843], [1.857, 5.775, -8.82], [5.823, 1.914, -8.796], [5.804, 7.639, -7.506], [5.748, 3.877, -7.511], [1.922, 0.019, -7.495], [1.931, 3.866, -7.471], [3.847, 3.851, -6.114], [3.862, 0.003, -6.141], [-0.012, 3.86, -6.132], [0.015, -0.017, -6.116], [3.846, 5.77, -4.76], [3.846, 1.923, -4.76], [0.0, 5.77, -4.76], [0.0, 1.923, -4.76], [5.77, 1.923, -3.4], [5.77, 5.77, -3.4], [1.923, 1.923, -3.4], [1.923, 5.77, -3.4], [5.77, 3.846, -2.04], [5.77, 7.693, -2.04], [1.923, 3.846, -2.04], [1.923, 7.693, -2.04], [0.0, 0.0, -0.68], [0.0, 3.846, -0.68], [3.846, 0.0, -0.68], [3.846, 3.846, -0.68], [0.0, 1.923, 0.68], [0.0, 5.77, 0.68], [3.846, 1.923, 0.68], [3.846, 5.77, 0.68], [1.923, 5.77, 2.04], [1.923, 1.923, 2.04], [5.77, 5.77, 2.04], [5.77, 1.923, 2.04], [1.923, 7.693, 3.4], [1.923, 3.846, 3.4], [5.77, 7.693, 3.4], [5.77, 3.846, 3.4], [3.846, 3.846, 4.76], [3.846, 0.0, 4.76], [0.0, 3.846, 4.76], [0.0, 0.0, 4.76], [3.793, 5.769, 6.112], [3.813, 1.923, 6.139], [7.74, 5.769, 6.112], [7.724, 1.922, 6.14], [5.766, 5.765, 7.376], [5.768, 1.919, 7.449], [1.92, 5.762, 7.55], [1.922, 1.917, 7.554], [5.77, 3.945, 8.805], [5.765, 7.583, 8.808], [1.92, 7.682, 8.902], [1.922, 3.839, 8.905], [5.759, 1.918, 10.166], [0.003, 3.911, 10.326], [0.003, 7.622, 10.327], [3.836, 3.912, 10.328], [3.833, 7.622, 10.328], [7.629, 1.918, 11.877], [3.893, 1.919, 11.878], [0.013, 5.766, 11.918], [3.816, 5.765, 11.92], [1.917, 3.814, 12.137], [1.917, 0.017, 12.139], [5.764, 7.573, 12.199], [5.764, 3.954, 12.2], [5.763, 1.916, 13.901], [3.825, 3.834, 13.904], [3.825, 0.002, 13.905], [0.006, 3.835, 13.904], [0.005, 0.001, 13.903], [1.916, 5.762, 13.901], [1.916, 1.917, 13.92], [5.763, 5.764, 13.963], [1.915, 3.856, 15.902], [1.916, 7.677, 15.902], [5.76, 3.817, 15.901], [5.76, 7.715, 15.903], [3.836, 5.762, 15.861], [3.829, 1.917, 15.864], [7.687, 5.766, 15.86], [7.693, 1.917, 15.858], [3.839, 3.843, 17.814], [3.84, 7.684, 17.81], [7.683, 3.844, 17.794], [7.685, 7.694, 17.802], [1.919, 5.766, 17.797], [1.916, 1.92, 17.818], [5.762, 5.764, 17.786], [5.766, 1.92, 17.804], [1.904, 3.841, 19.697], [1.915, 7.699, 19.714], [5.741, 3.832, 19.698], [5.754, 7.694, 19.699], [3.84, 5.762, 19.76], [3.88, 1.904, 19.759], [7.674, 5.76, 19.718], [7.656, 1.938, 19.769]]}, "structure_relaxed_in_r2scan": {"lattice_angstrom": [[7.693, 0.0, 0.0], [0.0, 7.693, 0.0], [3.55, -0.158, 36.508]], "species": ["Ir", "Ir", "Ir", "Ir", "Ir", "Ir", "Ir", "Ir", "Si", "Si", "Si", "Si", "Si", "Si", "Si", "Ir", "Ir", "Ir", "Ir", "Ir", "Si", "Si", "Si", "Si", "Si", "Si", "Si", "Si", "Si", "Si", "Si", "Si", "Si", "Si", "Si", "Si", "Si", "Si", "Si", "Si", "Si", "Si", "Si", "Si", "Si", "Si", "Si", "Si", "Si", "Si", "Si", "Si", "Si", "Si", "Si", "Si", "Si", "Si", "Si", "Si", "Si", "Si", "Si", "Si", "Si", "Si", "Si", "Si", "Si", "Si", "Si", "Si", "Si", "Si", "Si", "Si", "Si", "Si", "Si", "Si", "Si", "Ti", "Si", "Si", "Si", "Si", "Ir", "Ir", "Ir", "Ir", "Ti", "Ti", "Ti", "Ti", "Ir", "Ir", "Ir", "Ir", "Ir", "Ir", "Ir", "Ir", "Ti", "Ti", "Ti", "Ti", "Ir", "Ir", "Ir", "Ir", "Ir", "Ir", "Ir", "Ir", "Ir", "Ir", "Ir", "Ir", "Ti", "Ti", "Ti", "Ti", "Ir", "Ir", "Ir", "Ir"], "cartesian_positions_angstrom": [[4.138, 0.155, -14.959], [0.292, 3.963, -14.831], [6.081, 2.052, -14.8], [2.245, 5.917, -14.881], [6.056, 5.928, -14.882], [0.305, 0.162, -14.793], [4.131, 4.015, -14.859], [2.247, 2.065, -14.492], [0.296, 5.869, -13.404], [4.239, 2.102, -13.296], [0.256, 2.043, -13.227], [2.219, 4.136, -13.232], [2.309, 7.662, -13.218], [5.964, 0.07, -13.22], [5.804, 4.178, -13.188], [4.244, 6.176, -12.787], [0.266, 0.026, -11.883], [0.045, 3.949, -11.891], [5.395, 2.517, -11.314], [2.22, 5.402, -11.142], [4.344, 4.506, -10.989], [3.952, 6.861, -10.505], [0.038, 1.98, -10.394], [7.684, 5.904, -10.241], [3.843, 1.44, -9.964], [5.69, 5.77, -9.0], [1.85, 1.941, -8.86], [1.867, 5.766, -8.804], [5.837, 1.92, -8.805], [5.808, 7.651, -7.505], [5.76, 3.885, -7.512], [1.91, 0.011, -7.496], [1.929, 3.849, -7.475], [3.85, 3.846, -6.122], [3.858, 0.006, -6.148], [-0.009, 3.856, -6.13], [0.011, -0.017, -6.113], [3.846, 5.77, -4.76], [3.846, 1.923, -4.76], [0.0, 5.77, -4.76], [0.0, 1.923, -4.76], [5.77, 1.923, -3.4], [5.77, 5.77, -3.4], [1.923, 1.923, -3.4], [1.923, 5.77, -3.4], [5.77, 3.846, -2.04], [5.77, 7.693, -2.04], [1.923, 3.846, -2.04], [1.923, 7.693, -2.04], [0.0, 0.0, -0.68], [0.0, 3.846, -0.68], [3.846, 0.0, -0.68], [3.846, 3.846, -0.68], [0.0, 1.923, 0.68], [0.0, 5.77, 0.68], [3.846, 1.923, 0.68], [3.846, 5.77, 0.68], [1.923, 5.77, 2.04], [1.923, 1.923, 2.04], [5.77, 5.77, 2.04], [5.77, 1.923, 2.04], [1.923, 7.693, 3.4], [1.923, 3.846, 3.4], [5.77, 7.693, 3.4], [5.77, 3.846, 3.4], [3.846, 3.846, 4.76], [3.846, 0.0, 4.76], [0.0, 3.846, 4.76], [0.0, 0.0, 4.76], [3.788, 5.769, 6.118], [3.818, 1.923, 6.143], [7.752, 5.769, 6.118], [7.722, 1.923, 6.143], [5.77, 5.767, 7.372], [5.77, 1.92, 7.457], [1.923, 5.767, 7.567], [1.924, 1.92, 7.558], [5.771, 3.96, 8.823], [5.77, 7.573, 8.824], [1.923, 7.692, 8.925], [1.923, 3.842, 8.926], [5.769, 1.92, 10.184], [0.011, 3.931, 10.346], [0.012, 7.6, 10.345], [3.834, 3.93, 10.346], [3.833, 7.603, 10.346], [7.609, 1.918, 11.891], [3.926, 1.921, 11.887], [0.033, 5.766, 11.934], [3.809, 5.766, 11.934], [1.922, 3.791, 12.146], [1.922, 0.047, 12.147], [5.767, 7.576, 12.215], [5.767, 3.956, 12.215], [5.769, 1.919, 13.91], [3.831, 3.833, 13.899], [3.831, 0.005, 13.9], [0.011, 3.833, 13.892], [0.011, 0.006, 13.892], [1.92, 5.765, 13.879], [1.92, 1.919, 13.897], [5.767, 5.766, 13.926], [1.923, 3.857, 15.873], [1.924, 7.674, 15.873], [5.764, 3.817, 15.879], [5.764, 7.713, 15.881], [3.843, 5.763, 15.854], [3.834, 1.919, 15.857], [7.692, 5.767, 15.849], [7.695, 1.918, 15.854], [3.845, 3.849, 17.796], [3.843, 7.68, 17.788], [7.692, 3.844, 17.756], [7.692, 7.691, 17.764], [1.921, 5.764, 17.782], [1.918, 1.919, 17.815], [5.765, 5.763, 17.775], [5.769, 1.92, 17.802], [1.912, 3.84, 19.664], [1.917, 7.693, 19.667], [5.755, 3.836, 19.655], [5.769, 7.69, 19.654], [3.846, 5.765, 19.729], [3.865, 1.908, 19.731], [7.687, 5.761, 19.674], [7.674, 1.941, 19.726]]}}, {"contact_face": "(110)", "contact_strains_percent": [-0.1, -5.8], "area_angstrom2": 59.2, "formula": "Ir44Si81Ti12", "electron_barrier_eV": 0.54, "hole_barrier_eV": 0.58, "interface_energy_J_per_m2": -0.37, "k_mesh": [6, 4, 1], "largest_force_eV_per_angstrom": 0.071, "relaxation_settled": true, "thickest_mixed_layer_angstrom": 3.3, "contact_atoms": 56, "contact_atoms_over_3.6_angstrom_from_the_semiconductors": 23, "structure_from_the_learned_potential": {"lattice_angstrom": [[3.846, 3.846, 0.0], [-7.693, 7.693, 0.0], [-2.216, 3.138, 39.282]], "species": ["Ir", "Ir", "Ir", "Ir", "Ir", "Ir", "Ti", "Ti", "Ti", "Ir", "Ir", "Ir", "Si", "Ir", "Ir", "Ir", "Ir", "Ir", "Si", "Si", "Si", "Si", "Si", "Si", "Ir", "Ir", "Ir", "Si", "Si", "Si", "Si", "Si", "Si", "Si", "Si", "Si", "Si", "Si", "Si", "Si", "Si", "Si", "Si", "Si", "Si", "Si", "Si", "Si", "Si", "Si", "Si", "Si", "Si", "Si", "Si", "Si", "Si", "Si", "Si", "Si", "Si", "Si", "Si", "Si", "Si", "Si", "Si", "Si", "Si", "Si", "Si", "Si", "Si", "Si", "Si", "Si", "Si", "Si", "Si", "Si", "Si", "Si", "Si", "Si", "Si", "Si", "Si", "Si", "Si", "Si", "Si", "Si", "Ir", "Ir", "Ir", "Si", "Si", "Si", "Si", "Si", "Ir", "Ir", "Ir", "Si", "Si", "Si", "Si", "Ir", "Ir", "Ir", "Ti", "Ti", "Ti", "Ir", "Ir", "Ir", "Ir", "Ir", "Ir", "Ti", "Ti", "Ti", "Ir", "Ir", "Ir", "Ir", "Ir", "Ir", "Ir", "Ir", "Ir", "Ti", "Ti", "Ti", "Ir", "Ir", "Ir"], "cartesian_positions_angstrom": [[-2.016, 6.231, -17.25], [-3.979, 4.242, -17.235], [-4.499, 8.705, -17.058], [0.56, 3.632, -17.022], [-1.421, 1.698, -17.029], [-6.426, 6.755, -16.913], [0.818, 1.391, -15.825], [-4.082, 6.315, -15.798], [-1.799, 4.003, -15.8], [0.069, 5.912, -15.775], [2.846, 3.272, -15.425], [-2.145, 8.238, -15.401], [-4.288, 8.829, -14.635], [-1.576, 1.806, -14.279], [-6.075, 7.098, -14.171], [0.436, 3.691, -14.162], [-3.68, 3.866, -13.765], [-1.869, 5.908, -13.694], [0.682, 1.497, -13.151], [-2.218, 8.158, -12.991], [2.595, 3.292, -12.957], [-4.135, 6.113, -12.934], [-1.538, 3.654, -12.699], [0.329, 5.599, -12.592], [-4.764, 8.692, -12.242], [-1.097, 1.532, -11.526], [-5.925, 6.023, -11.312], [-6.719, 8.231, -10.823], [0.15, 5.173, -10.238], [-3.889, 6.479, -10.035], [-3.885, 8.848, -10.007], [0.084, 2.81, -9.917], [-1.873, 5.758, -9.045], [-1.857, 1.915, -8.887], [-5.738, 9.595, -8.763], [-5.735, 5.793, -8.787], [-1.979, 3.887, -7.571], [-1.864, 7.627, -7.549], [1.994, 3.874, -7.452], [-5.839, 7.69, -7.402], [-0.012, 0.001, -6.045], [-0.019, 3.857, -6.177], [0.003, 7.691, -6.128], [-3.823, 7.684, -6.156], [0.0, 1.923, -4.76], [0.0, 5.77, -4.76], [-3.846, 5.77, -4.76], [-3.846, 9.616, -4.76], [-5.77, 5.77, -3.4], [1.923, 1.923, -3.4], [-1.923, 1.923, -3.4], [-1.923, 5.77, -3.4], [-5.77, 7.693, -2.04], [1.923, 3.846, -2.04], [-1.923, 3.846, -2.04], [-1.923, 7.693, -2.04], [0.0, 7.693, -0.68], [-3.846, 7.693, -0.68], [0.0, 0.0, -0.68], [0.0, 3.846, -0.68], [-3.846, 5.77, 0.68], [-3.846, 9.616, 0.68], [0.0, 1.923, 0.68], [0.0, 5.77, 0.68], [-1.923, 1.923, 2.04], [-1.923, 5.77, 2.04], [-1.923, 9.616, 2.04], [-5.77, 9.616, 2.04], [-1.923, 3.846, 3.4], [-1.923, 7.693, 3.4], [-5.77, 7.693, 3.4], [1.923, 3.846, 3.4], [0.0, 0.0, 4.76], [0.0, 3.846, 4.76], [-3.846, 3.846, 4.76], [-3.846, 7.693, 4.76], [0.042, 1.922, 6.16], [0.009, 5.764, 6.048], [-3.891, 5.774, 6.166], [-3.858, 9.618, 6.131], [-1.869, 5.766, 7.403], [1.883, 5.724, 7.416], [-2.006, 9.651, 7.58], [-5.712, 9.616, 7.588], [-1.914, 3.817, 8.681], [-1.937, 7.621, 8.84], [1.962, 3.922, 8.918], [-5.844, 7.718, 9.005], [-3.781, 4.385, 9.926], [-0.066, 3.248, 9.969], [-3.682, 6.744, 10.156], [-0.174, 0.888, 10.421], [-5.544, 7.686, 11.349], [-1.56, 7.152, 11.456], [1.128, 4.491, 11.552], [-2.935, 3.104, 11.89], [-1.192, 4.762, 12.164], [1.619, 2.282, 12.34], [-2.061, 9.341, 12.293], [-3.673, 7.106, 12.623], [-0.174, 0.629, 12.802], [-3.938, 4.565, 13.64], [-4.085, 9.37, 13.53], [0.936, 4.255, 13.91], [-1.655, 6.684, 13.974], [-1.074, 2.289, 14.093], [-5.975, 7.561, 14.027], [-1.297, 4.532, 14.756], [-3.853, 7.016, 14.974], [1.201, 2.026, 14.909], [-2.038, 9.01, 15.314], [0.576, 6.451, 15.412], [3.16, 3.762, 15.368], [-4.269, 9.244, 16.557], [-3.584, 4.846, 16.518], [-1.009, 2.265, 16.575], [-6.143, 7.388, 16.581], [-1.687, 6.706, 16.599], [0.871, 4.158, 16.587], [1.203, 1.942, 18.041], [-1.371, 4.494, 17.975], [-3.888, 7.029, 18.054], [3.127, 3.857, 17.974], [0.579, 6.43, 17.96], [-1.982, 8.96, 17.962], [-6.149, 7.374, 19.357], [-1.066, 2.285, 19.395], [-3.558, 4.786, 19.4], [-4.24, 9.289, 19.342], [0.849, 4.208, 19.37], [-1.623, 6.695, 19.423], [3.111, 3.905, 20.694], [0.605, 6.412, 20.898], [-1.97, 8.947, 20.732], [1.181, 1.961, 20.751], [-1.333, 4.469, 20.903], [-3.887, 7.047, 20.793]]}, "structure_relaxed_in_r2scan": {"lattice_angstrom": [[3.846, 3.846, 0.0], [-7.693, 7.693, 0.0], [-2.242, 3.104, 39.305]], "species": ["Ir", "Ir", "Ir", "Ir", "Ir", "Ir", "Ti", "Ti", "Ti", "Ir", "Ir", "Ir", "Si", "Ir", "Ir", "Ir", "Ir", "Ir", "Si", "Si", "Si", "Si", "Si", "Si", "Ir", "Ir", "Ir", "Si", "Si", "Si", "Si", "Si", "Si", "Si", "Si", "Si", "Si", "Si", "Si", "Si", "Si", "Si", "Si", "Si", "Si", "Si", "Si", "Si", "Si", "Si", "Si", "Si", "Si", "Si", "Si", "Si", "Si", "Si", "Si", "Si", "Si", "Si", "Si", "Si", "Si", "Si", "Si", "Si", "Si", "Si", "Si", "Si", "Si", "Si", "Si", "Si", "Si", "Si", "Si", "Si", "Si", "Si", "Si", "Si", "Si", "Si", "Si", "Si", "Si", "Si", "Si", "Si", "Ir", "Ir", "Ir", "Si", "Si", "Si", "Si", "Si", "Ir", "Ir", "Ir", "Si", "Si", "Si", "Si", "Ir", "Ir", "Ir", "Ti", "Ti", "Ti", "Ir", "Ir", "Ir", "Ir", "Ir", "Ir", "Ti", "Ti", "Ti", "Ir", "Ir", "Ir", "Ir", "Ir", "Ir", "Ir", "Ir", "Ir", "Ti", "Ti", "Ti", "Ir", "Ir", "Ir"], "cartesian_positions_angstrom": [[-2.0, 6.269, -17.213], [-3.967, 4.277, -17.203], [-4.479, 8.762, -17.062], [0.576, 3.651, -17.052], [-1.401, 1.724, -17.061], [-6.421, 6.799, -16.924], [0.833, 1.427, -15.838], [-4.081, 6.365, -15.795], [-1.783, 4.009, -15.812], [0.098, 5.917, -15.795], [2.875, 3.309, -15.409], [-2.157, 8.332, -15.404], [-4.301, 8.861, -14.64], [-1.579, 1.845, -14.308], [-6.091, 7.109, -14.172], [0.463, 3.702, -14.18], [-3.645, 3.856, -13.783], [-1.846, 5.899, -13.716], [0.667, 1.518, -13.182], [-2.215, 8.146, -13.023], [2.569, 3.269, -12.964], [-4.122, 6.142, -12.975], [-1.48, 3.675, -12.702], [0.35, 5.591, -12.582], [-4.757, 8.661, -12.265], [-1.097, 1.493, -11.601], [-5.871, 6.012, -11.319], [-6.736, 8.208, -10.888], [0.177, 5.101, -10.225], [-3.849, 6.494, -10.006], [-3.865, 8.865, -10.034], [0.04, 2.748, -9.903], [-1.839, 5.724, -9.023], [-1.868, 1.908, -8.824], [-5.719, 9.585, -8.778], [-5.688, 5.76, -8.8], [-1.998, 3.871, -7.526], [-1.876, 7.616, -7.549], [1.983, 3.85, -7.438], [-5.842, 7.661, -7.427], [-0.008, -0.002, -6.05], [-0.026, 3.85, -6.165], [-0.017, 7.697, -6.11], [-3.835, 7.681, -6.163], [0.0, 1.923, -4.76], [0.0, 5.77, -4.76], [-3.846, 5.77, -4.76], [-3.846, 9.616, -4.76], [-5.77, 5.77, -3.4], [1.923, 1.923, -3.4], [-1.923, 1.923, -3.4], [-1.923, 5.77, -3.4], [-5.77, 7.693, -2.04], [1.923, 3.846, -2.04], [-1.923, 3.846, -2.04], [-1.923, 7.693, -2.04], [0.0, 7.693, -0.68], [-3.846, 7.693, -0.68], [0.0, 0.0, -0.68], [0.0, 3.846, -0.68], [-3.846, 5.77, 0.68], [-3.846, 9.616, 0.68], [0.0, 1.923, 0.68], [0.0, 5.77, 0.68], [-1.923, 1.923, 2.04], [-1.923, 5.77, 2.04], [-1.923, 9.616, 2.04], [-5.77, 9.616, 2.04], [-1.923, 3.846, 3.4], [-1.923, 7.693, 3.4], [-5.77, 7.693, 3.4], [1.923, 3.846, 3.4], [0.0, 0.0, 4.76], [0.0, 3.846, 4.76], [-3.846, 3.846, 4.76], [-3.846, 7.693, 4.76], [0.041, 1.919, 6.158], [0.01, 5.766, 6.052], [-3.875, 5.767, 6.154], [-3.854, 9.623, 6.118], [-1.871, 5.761, 7.41], [1.89, 5.717, 7.412], [-1.986, 9.625, 7.543], [-5.706, 9.623, 7.571], [-1.905, 3.806, 8.683], [-1.933, 7.628, 8.831], [1.956, 3.91, 8.916], [-5.764, 7.696, 8.938], [-3.782, 4.387, 9.898], [-0.064, 3.194, 9.982], [-3.707, 6.73, 10.118], [-0.131, 0.837, 10.356], [-5.613, 7.604, 11.295], [-1.594, 7.168, 11.467], [1.124, 4.447, 11.555], [-2.958, 3.12, 11.828], [-1.203, 4.753, 12.174], [1.667, 2.264, 12.393], [-2.005, 9.352, 12.372], [-3.704, 7.37, 12.581], [-0.165, 0.677, 12.761], [-3.927, 4.5, 13.64], [-4.023, 9.508, 13.678], [0.903, 4.269, 13.911], [-1.709, 6.671, 13.952], [-1.122, 2.263, 14.106], [-6.062, 7.493, 14.059], [-1.328, 4.518, 14.707], [-3.892, 7.024, 14.902], [1.194, 2.033, 14.875], [-1.992, 8.973, 15.358], [0.542, 6.421, 15.408], [3.12, 3.846, 15.411], [-4.261, 9.285, 16.524], [-3.574, 4.832, 16.512], [-1.026, 2.303, 16.603], [-6.138, 7.403, 16.581], [-1.706, 6.69, 16.6], [0.852, 4.156, 16.604], [1.21, 1.938, 18.065], [-1.379, 4.51, 18.053], [-3.902, 7.043, 18.069], [3.13, 3.867, 17.988], [0.557, 6.436, 17.991], [-1.983, 8.967, 17.976], [-6.166, 7.371, 19.383], [-1.053, 2.273, 19.411], [-3.582, 4.806, 19.427], [-4.245, 9.305, 19.362], [0.86, 4.192, 19.391], [-1.646, 6.722, 19.456], [3.112, 3.895, 20.728], [0.592, 6.414, 20.868], [-1.986, 8.958, 20.758], [1.186, 1.962, 20.786], [-1.337, 4.468, 20.902], [-3.91, 7.066, 20.798]]}}], "notes_on_the_results": {"notes": ["the chemical potentials given are in the middle of the range that the two crystals allow; the search could add or remove atoms at those, as if from a reservoir, and the interface energy includes what that gained; had the two crystals been their only source, with pure elements left over, the same cells would give about 0.2 J/m², or less if those elements reacted in turn", "at electron barriers under 0.11 eV the Fermi level is inside r²SCAN's own conduction band, whose electrons may hold the barrier up", "in all of its cells the two crystals have mixed, so the interface isn't abrupt: the barrier there is that of the mixed layer found, and not of the contact's own crystal and face, and the interface energy includes the heat of that reaction, as far as this thin cell and short search let it go"]}, "run_times": ["structure search with the learned potential PET-MAD, 3 runs (126 to 156 atoms): 869 to 1,341 s each on 16 vCPUs (AMD EPYC).", "r²SCAN relaxation in our DFT code, 2 runs (126 to 137 atoms): 143 to 196 s each on 16 vCPUs (AMD EPYC, Intel Xeon).", "r²SCAN single point in our DFT code (126 atoms): 417 s on 16 vCPUs (AMD EPYC).", "r²SCAN single point in our DFT code (137 atoms): 178 s on 16 vCPUs (AMD EPYC)."]}